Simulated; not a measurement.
{"formula": "BaSnO2", "space_group": "P2_1/c", "property": "surface energy and band edges", "of": {"face": "(1 0 0)", "termination": "Sn, with O at 0.22 Å beneath it as cut"}, "method": {"name": "r²SCAN on a slab, with HSE06 for the band edges that are marked so", "program": "dft", "known_error": "In our tests on ten faces, ionisation energies were on average 0.4 eV off in HSE06 and 0.8 in r²SCAN, and up to 1.1 and 1.7 too low (MgO), and seven faces' affinities 0.3 and 0.4 eV off on average, and up to 0.9 and 1.2; the surface energy is untested."}, "notes": ["The band edges are the crystal's own, and leave out the face's states in the gap.", "The cut parts a slightly buckled plane of atoms, and a face that ends in the whole plane can have very different values.", "The cut breaks 6.6 Ba–O (3.02 Å) and 6.6 Sn–O (2.05 Å) bonds per nm², for the two new faces together.", "The slab is bare and stoichiometric. A learned potential (PET-OMat) chose its cut and starting positions, from which r²SCAN relaxed it, with its middle held. A reconstruction may have been missed.", "The values leave out spin–orbit coupling.", "The remaining notes are on the crystal's structure and ground state.", "The gap in r²SCAN is typically 20 to 30% too narrow, by our tests."], "caution": "Some of these results are doubtful; see the notes after them.", "values": {"surface_energy_J_per_m2": 0.96, "ionisation_energy_eV": 4.27, "electron_affinity_eV": 2.46, "ionisation_energy_hse06_eV": 4.52, "electron_affinity_hse06_eV": 2.3, "gap_at_face_eV": 1.3, "filled_surface_states_above_valence_top_eV": 0.38, "empty_surface_states_below_conduction_bottom_eV": 0.13, "tensile_surface_stress_averaged_over_directions_N_per_m": -1.4, "outer_atoms_move_out_from_slab_middle_A": {"Sn": -0.74}}, "structure": {"cell": {"a": 5.268, "b": 11.015, "c": 5.464, "beta": 92.37}, "sites": [["Ba", "4e", 0.0149, 0.1263, 0.2418], ["Sn", "4e", 0.4893, 0.6285, 0.7556], ["O", "4e", 0.1221, 0.1288, 0.7329], ["O", "4e", 0.448, 0.6979, 0.1063]], "relaxed_in": "r²SCAN", "starting_structure": "a calculated one from the Open Quantum Materials Database", "slab": {"atoms": 48, "thickness_A": 15.8, "surface_cell": {"a": 5.46, "b": 11.01, "gamma": 90.0}}}, "ground_state": {"method": "r²SCAN", "program": "dft", "energy_above_hull_meV_per_atom": 89, "magnetic_order": "none"}, "notes_on_the_results": {"notes": ["The surface energy isn't converged with thickness: a thinner slab gives 0.44 J/m².", "The surface stress isn't converged with thickness: a thinner slab gives -0.3 N/m.", "Another cut of this face gives 0.46 J/m²."]}, "run_times": {"this_property": ["The learned potential PET-OMat, first guess at the structure, which DFT may not use (16 atoms): 9 s on 4 vCPUs (Intel Xeon).", "The learned potential PET-OMat, screening and relaxations of candidate slabs, 3 runs (at most 128 atoms): from 83 s (1 face) to 6.6 min (13 faces) on 16 vCPUs (AMD EPYC), summing to 9.6 min.", "r²SCAN relaxation in a fixed cell (16 atoms, 12 k-points, cell with vacuum, 5 steps): 7 s on 16 vCPUs (AMD EPYC).", "r²SCAN single point, 2 runs (16 atoms): 10 s (48 k-points) and 30 s (16 k-points, cell with vacuum) on 4 vCPUs.", "r²SCAN relaxation in a fixed cell, 7 runs (cell with vacuum): from 17 s (32 atoms, 12 k-points, 5 steps) to 43 s (48 atoms, 8 k-points, 9 steps) on 16 vCPUs (AMD EPYC), summing to 3.7 min.", "r²SCAN single point, 6 runs (cell with vacuum): from 12 s (32 atoms, 6 k-points) to 28 s (48 atoms, 8 k-points) on 16 vCPUs (AMD EPYC), summing to 2.0 min.", "r²SCAN single point, 7 runs: from 12 s (16 atoms, 9 k-points, cell with vacuum) to 68 s (32 atoms, 8 k-points, cell with vacuum) on 4 vCPUs (AMD EPYC), summing to 4.1 min.", "r²SCAN single point with band energies, 4 runs (cell with vacuum): from 38 s (32 atoms, 16 k-points, bands at 38 k-points) to 51 s (48 atoms, 8 k-points, bands at 18 k-points) on 16 vCPUs (AMD EPYC), summing to 3.0 min.", "r²SCAN single point with band energies, 2 runs (16 atoms, bands at 1 k-point): 12 s (30 k-points) and 12 s (24 k-points) on 4 vCPUs (AMD EPYC).", "HSE06 single point with band energies (16 atoms, 30 k-points, bands at 3 k-points): 25 s on 16 vCPUs (AMD EPYC).", "HSE06 single point, 4 runs (cell with vacuum): from 15 s (16 atoms, 9 k-points) to 71 s (32 atoms, 6 k-points) on 16 vCPUs (AMD EPYC), summing to 3.5 min.", "Together these used 6.3 vCPU-hours.", "These runs were for 4 cuts of its faces together."]}}